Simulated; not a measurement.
{"formula": "Ni2Si", "space_group": "P6_3/mmc", "property": "optical response and colour of a metal", "method": {"name": "r²SCAN", "program": "dft", "known_error": "In our tests on 21 metals, its reflectance near 633 nm missed the measured one by 4 percentage points in the median, but by 19 to 28 in copper, TiN and AuAl₂, and in an earlier test by 38 in VN."}, "notes": ["The spectrum is that of independent particles, without local fields or spin–orbit coupling. The free electrons' damping isn't calculated, but taken as 0.1 eV. The transitions between bands are smeared by 0.1 eV, and their lifetimes, which would smooth peaks and dips, are left out.", "A reflectance is a flat surface's at normal incidence, and the colour is that of its mirror reflection in daylight. They and ε are means over polarisations. The film is free-standing and has that mean ε, and the sunlight is AM1.5G. The sphere is far smaller than the wavelength, and a value for a range is a mean over photon energy.", "The lowest plasmon is taken as the first energy at which ε₁ rises through zero with an ε₂ under 2, or under 5 if that zero is sharp. The strongest peak of energy loss can lie far higher. Over 8 eV ε₁ often grazes zero, so the plasmon can be many eV wide, and another zero could have counted. Its energy hasn't been tested against measurement.", "The remaining notes are on the crystal's structure and ground state.", "A real form can lie above another if it is made at high pressure or temperature. DFT can also misrank two forms, as r²SCAN puts rutile above anatase, and hcp Co above bcc."], "values": {"unscreened_plasma_energy_of_free_electrons_eV": 5.66, "least_unscreened_plasma_energy_over_polarisations_eV": 4.76, "polarisation_of_plasmon_and_onset": "across c", "lowest_plasmon_eV": 19.8, "interband_onset_eV": null, "reflectance_percent": {"450 nm": 40, "550 nm": 47, "633 nm": 52, "650 nm": 53}, "permittivity_at_633_nm": {"ε1": -2.5, "ε2": 14}, "interband_ε2": {"0.5 eV": 28, "0.75 eV": 17, "1 eV": 15, "1.25 eV": 20, "1.5 eV": 18, "2 eV": 14, "3 eV": 8.7, "5 eV": 8.0}, "plasmonic_quality_−ε1/ε2_at_633_nm": 0.18, "colour_CIELAB": {"L*": 74, "a*": 2, "b*": 9, "C*": 9}, "sunlight_absorbed_by_an_opaque_piece_percent": 43, "daylight_through_a_10_nm_film_percent": 36, "width_of_hyperbolic_range_eV": 0.08, "absorption_of_a_small_sphere_in_water_um2_per_um3": {"400 to 700 nm": 22, "700 to 1350 nm": 6.5}, "mean_interband_ε2_from_800_to_2500_nm": 19}, "measured": ["Measured on Ni2Si (Pnma): plasma energy 2.4 eV (optical)."], "structure": {"cell": {"a": 3.87, "c": 4.926}, "sites": [["Ni", "2a", 0, 0, 0], ["Ni", "2c", "1/3", "2/3", 0.25], ["Si", "2d", "1/3", "2/3", 0.75]], "relaxed_in": "r²SCAN", "starting_structure": "a calculated one from the Materials Project"}, "ground_state": {"method": "r²SCAN", "program": "dft", "energy_above_hull_meV_per_atom": 50, "magnetic_order": "none"}, "notes_on_the_results": {"notes": ["The free electrons' plasma energy is 5.66 eV (6.1 across c and 4.8 along c). The plasmon is given for light polarised across c, where the crystal conducts best. That polarisation's ε₁ first rises through zero at 2.80 eV, but with an ε₂ of 7.7 that is too damped to count as a plasmon. The lowest zero that is sharp, or has little loss, is the plasmon at 19.80 eV.", "Up to 8 eV, the mean ε₂ of the transitions between bands has local peaks of 21 at 1.3 eV, 9.6 at 3.8 eV and 11 at 6.3 eV. For light polarised across c, the ε₂ of the transitions between bands is already over 1 at 0.3 eV, the lowest energy that is looked at, so no onset is given. A clear window, in which it stays under 1 just above the plasmon, is looked for only where the plasmon lies under 5 eV.", "At 633 nm, depending on the polarisation, it reflects 51% across c and 55% along c, a contrast of 4 points.", "Between 0.5 and 5 eV, a small sphere of it in water absorbs with its most prominent peak at 3.30 eV, where its cross-section for each volume is 30 μm² per μm³ and ε is 2.0 + 7.0i for the polarisation that absorbs most. By 5 eV that cross-section has risen further, to 37. The sphere's plasmon needs ε₁ near −3.5 and a small ε₂.", "From 1.04 eV to 1.12 eV the crystal is hyperbolic: ε₁ is negative for one polarisation and positive for another, and in both larger in size than ε₂. The loss matters least at 1.08 eV, where ε is −24 + 19i across c and 16 + 14i along c. Its lower end is set by the positive ε₁, where ε is 11 + 12i along c. Its upper end is set by the positive ε₁, where ε is 19 + 19i along c.", "The remaining notes are on the crystal's structure and ground state.", "The crystal lies 50 meV per atom above another structure of this formula, a measured one (COD 2310985) in space group Pnma."]}, "run_times": {"this_property": ["r²SCAN single point with independent-particle optics (6 atoms, 1,089 k-points, 42 empty bands): 6.0 min on 4 vCPUs (AMD EPYC)."]}}